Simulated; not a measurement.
{"property": "capture of carriers at a defect's level", "host": "diamond", "formula": "C", "space_group": "Fd-3m", "defect": "B on a site of C next to Be on a site of C", "symbol": "B_C–Be_C", "level": "(0/-1)", "series": ["Capture at the levels of B_C–Be_C in diamond", "Capture at the (0/-1) level of B_C in diamond, alone and with a neighbouring defect", "Capture at the (0/-1) level of Be_C in diamond, alone and with a neighbouring defect"], "method": "Every value is calculated by DFT, and not measured, in our plane-wave PAW DFT code. Each is under its method's name: the screened hybrid HSE06; DD-r²SCAN, which is r²SCAN with a share of 1/ε∞ = 0.173 of unscreened exact exchange; the middle-range hybrid HISS; or plain r²SCAN, whose gap is too narrow. The cell has 216 sites, on r²SCAN's lattice, with a shifted 2×2×2 k-mesh and smooth cutoffs centred on 390 eV (HSE06, DD-r²SCAN, HISS and r²SCAN). Each charge's start came from a search of many sites, shapes and spins in r²SCAN and HSE06, on an earlier build. HSE06 relaxed those starts. To find two states that a downhill path joins, one charge's structure is then given the other charge and relaxed. Each method relaxed both states at those spins, and followed each along the line through the minima, with closed shells kept unpolarised. Lower electronic states were searched for at both minima's structures, and not at the other points. The points take a looser SCF tolerance than the default, which moved a test's energy by under 0.2 meV. Where the carrier leaves its orbital on the defect, the difference of the two curves is extended as a straight line. Levels have Kumagai and Oba's correction (Phys. Rev. B 89, 195205), and count from that method's own band edges. Cross-sections follow Alkauskas, Yan and Van de Walle (Phys. Rev. B 90, 075202), on each method's anharmonic curves. All take HSE06's electron–phonon coupling with the bands within 26 meV of the edge, uncorrected for the cell's charge, and a point charge's Sommerfeld factor at HSE06's harmonic mean mass. That analysis is by our own code. There is no spin–orbit coupling, dispersion term, vibrational entropy or narrowing of the gap by vibrations.", "lab_check": {"result": "This kind missed most of the marks that were set before it was compared with measurements. Only its levels passed. The figures are HSE06's, mostly for Si, Ge and GaN, and no gate oxide or silicon nitride was checked.", "levels": "Passed in HSE06 and DD-r²SCAN, and missed in the other two. 55 of 57 were found, and missed by 0.13 eV on average (10% of the gap), and by up to 0.67. DD-r²SCAN's missed by 0.13, HISS's by 0.18 and r²SCAN's by 0.28. Differences within a host missed by 0.14 eV, which is 90% of their mean size, though those over 0.2 eV had the right sign in 93% of pairs. The only three in oxides (Ga₂O₃ and ZnO) were all about 0.4 eV too shallow (34 to 71% of their depth). HSE06's gaps of GaN and AlN are 8% too narrow, and the other hybrids' 5 to 16% too wide. Oxides' gaps may be further off.", "relaxation_energies": "Missed. 20 were too large by 0.17 eV on average (53% of the measured mean), as an offset and not a factor, and the other hybrids' were larger still. In GaN about 0.07 eV of that comes from how the measured ones are defined. Changes within a host were good to 28%, and those over 0.1 eV had the right sign in 96% of pairs. Ten phonon energies were 37% too low, largely as they leave out the ions beyond the cell.", "light": "Missed. All 16 energies were too low, by 0.45 eV on average (17%; DD-r²SCAN's missed by 12% and HISS's by 11%) and by up to 1.3 in ZnO, though changes over 0.2 eV within a host all had the right sign. Ten widths in GaN were within 11% on average, but their order was unreliable.", "cross_sections": "Missed badly. 30 of 44 got a value. The 16 that release under three times their relaxation energy were off by a median factor of 10, and by up to 10⁵. The other 14 were off by a median factor of about 6,000, and by up to 10¹⁰ or more, nearly all too low, as were all 7 at attractive centres.", "barriers": "Missed. The cross-sections' own had a value for only 11, which missed by 0.02 eV on average, or as much as their size. Of the 16 classical barriers on the curves, 8 were under 0.1 eV, and the rest were 0.12 to 2.3 eV. So a high barrier or a small cross-section here doesn't show that the real capture is slow."}, "known_error": "A random sample, of 69 levels of 25 defects, was repeated in HSE06 in a cell about twice as large, at one k-point. In gaps over 2 eV the levels moved by 0.3% of the gap on average, the relaxation energies by 1.5% of their mean and the barriers by 5% of theirs. In narrower gaps those were 1.3%, 7% and 27%, the last mostly in a few cases. Cross-sections typically moved under twofold, but at worst by over 10⁵ (in Ge). By the later, fuller set of those repeats, about one in nine distances between the minima, and one in seven Huang–Rhys factors, moved by 10% or more. Searching 26 crossings in all coordinates changed their barriers by about 20% of their mean, and lowered 5 by over 0.1 eV. In a small cell, VASP's HSE06 repeated 172 sums of the two relaxation energies to 0.3% of their mean in the wider gaps, and to 0.5% in the narrower. In one more it ended in another electronic state, and was 55% higher. A barrier that rests on an extended curve is rough. Searching 61 defects again, with three times the random moves, found a lower state at 7 of their 183 stable charges (4%).", "definitions": "Q is the mass-weighted distance along the straight line from the higher charge's minimum (x = 0) to the lower's (x = 1). A charge's relaxation energy is its energy at the other's structure above its own minimum. Its phonon energy is from the cell's curvature along Q about that minimum, and its Huang–Rhys factor counts the phonons in its relaxation. A barrier on the curves is the least classical energy at which the two states meet, with the carrier at its band's edge. Tunnelling or a crossing off the line can make a real activation energy far lower, and a repulsive centre's field adds to it. Marcus's is (released − λ)²/4λ, for the mean relaxation energy λ, where the two are within twofold. A capture is inverted if it releases more than the final charge's relaxation energy. Light's energies are vertical ones, between the level and that band's edge. They're given where they lie in the gap and both charges keep the carrier on the defect, and don't show that it glows. A width is at half height, for a Gaussian. It takes one vibration along the line for all those in the cell, and so is narrower than they would give wherever soft and stiff ones both take part. A cross-section is for direct capture by many phonons alone, into one final structure, and is the coefficient over √(3kT/m), with the density-of-states mass. It leaves out capture through excited or hydrogen-like states, other vibrations, Auger capture and light, so a real one can be far larger. The carrier is taken to be in its band, though many oxides trap holes by themselves. A host's atom between the sites, with an empty site beside it, has sometimes just swung aside by about 1 Å, with its bonds whole. A small v is a vacancy.", "notes_with_values_in_HSE06_unless_they_name_another_method": ["Some of these results are doubtful; see the notes after them."], "band_gap_eV": {"HSE06": 5.29, "DD-r²SCAN": 5.59, "HISS": 6.02, "r²SCAN": 4.36}, "level_above_valence_band_eV": {"HSE06": 0.69, "DD-r²SCAN": 0.82, "HISS": 0.87, "r²SCAN": 0.42}, "distance_between_the_minima_u½Å": {"HSE06": 0.4, "DD-r²SCAN": 0.4, "HISS": 0.43, "r²SCAN": 0.32}, "longest_move_of_an_atom_Å": {"HSE06": 0.07, "DD-r²SCAN": 0.07, "HISS": 0.07, "r²SCAN": 0.06}, "states": [{"charge": 0, "net_spin_μB": 1, "structure_in_HSE06": "One Be lies on a 4-fold site of C, with 3 C at 1.59 to 1.70 Å and 1 B at 2.03 Å. One B lies on a 4-fold site of C, with 3 C at 1.53 Å and 1 Be at 2.03 Å. Those two atoms are 2.03 Å apart.", "relaxation_energy_eV": {"HSE06": 0.19, "DD-r²SCAN": 0.2, "HISS": 0.27, "r²SCAN": 0.05}, "phonon_energy_meV": {"HSE06": 98, "DD-r²SCAN": 100, "HISS": 107, "r²SCAN": 80}, "Huang_Rhys_factor": {"HSE06": 2.0, "DD-r²SCAN": 2.0, "HISS": 2.5, "r²SCAN": 0.67}}, {"charge": -1, "net_spin_μB": 0, "structure_in_HSE06": "One Be lies on a 4-fold site of C, with 3 C at 1.60 Å and 1 B at 2.04 Å. One B lies on a 4-fold site of C, with 3 C at 1.54 Å and 1 Be at 2.04 Å. Those two atoms are 2.04 Å apart.", "relaxation_energy_eV": {"HSE06": 0.25, "DD-r²SCAN": 0.26, "HISS": 0.34, "r²SCAN": 0.15}, "phonon_energy_meV": {"HSE06": 116, "DD-r²SCAN": 120, "HISS": 128, "r²SCAN": 113}, "Huang_Rhys_factor": {"HSE06": 2.1, "DD-r²SCAN": 2.1, "HISS": 2.6, "r²SCAN": 1.3}}], "electron_capture": {"reaction": "B_C–Be_C(0) + e⁻ → B_C–Be_C(-1)", "centre": "neutral", "energy_released_eV": {"HSE06": 4.6, "DD-r²SCAN": 4.77, "HISS": 5.15, "r²SCAN": 3.94}, "barrier_rests_on_an_extended_curve_in": "r²SCAN", "barrier_on_the_curves_eV": {"HSE06": "over 2.5", "DD-r²SCAN": "over 2.5", "HISS": "over 2.5", "r²SCAN": "over 2.5"}, "Marcus's_barrier_eV": {"HSE06": "over 2.5", "DD-r²SCAN": "over 2.5", "HISS": "over 2.5"}, "emitted_light_eV": {"HSE06": 4.36, "DD-r²SCAN": 4.51, "HISS": 4.81, "r²SCAN": 3.79}, "its_width_at_0_K_eV": {"HSE06": 0.4, "DD-r²SCAN": 0.42, "HISS": 0.49, "r²SCAN": 0.35}, "absorbed_light_that_frees_the_carrier_eV": {"HSE06": 4.79, "DD-r²SCAN": 4.97, "HISS": 5.42, "r²SCAN": 3.99}, "doubts_on_the_cross_section": "In HSE06 the capture releases over three times its relaxation energy, where one vibration gives far too little, and other routes usually take over. The coupling is that of one of several orbitals of nearly the same energy, so the carrier's own may differ.", "direct_multiphonon_cross_section_at_300_K_cm²": {"HSE06": "under 1e-24", "DD-r²SCAN": "under 1e-24", "HISS": "under 1e-24", "r²SCAN": "under 1e-24"}, "in_HSE06": {"coupling_eV_per_u½Å": 0.021, "coupling_taken_at": "B_C–Be_C(-1)", "Sommerfeld_factor_at_300_K": 1.0}}, "hole_capture": {"reaction": "B_C–Be_C(-1) + h⁺ → B_C–Be_C(0)", "centre": "attractive", "energy_released_eV": {"HSE06": 0.69, "DD-r²SCAN": 0.82, "HISS": 0.87, "r²SCAN": 0.42}, "barrier_rests_on_an_extended_curve_in": "HSE06, DD-r²SCAN, HISS and r²SCAN", "barrier_on_the_curves_eV": {"r²SCAN": "0.7 to over 2.5, by where the extension begins"}, "Marcus's_barrier_eV": {"HSE06": 0.26, "DD-r²SCAN": 0.38, "HISS": 0.26}, "emitted_light_eV": {"HSE06": 0.5, "DD-r²SCAN": 0.62, "HISS": 0.6, "r²SCAN": 0.37}, "its_width_at_0_K_eV": {"HSE06": 0.3, "DD-r²SCAN": 0.31, "HISS": 0.38}, "absorbed_light_that_frees_the_carrier_eV": {"HSE06": 0.94, "DD-r²SCAN": 1.07, "HISS": 1.21, "r²SCAN": 0.57}, "doubts_on_the_cross_section": "In HSE06 the capture releases over three times its relaxation energy, where one vibration gives far too little, and other routes usually take over.", "direct_multiphonon_cross_section_at_300_K_cm²": {"HSE06": 3.2e-14, "DD-r²SCAN": 9.6e-15, "HISS": 2.8e-14}, "its_range_among_the_hybrids_in_decades": 0.5, "in_HSE06": {"coupling_eV_per_u½Å": 0.31, "coupling_taken_at": "B_C–Be_C(0)", "Sommerfeld_factor_at_300_K": 16.0, "coefficient_at_300_K_cm³_per_s": 4.8e-07, "cross_section_cm²": {"150 K": 6.2e-14, "450 K": 2.4e-14}, "its_activation_energy_near_300_K_eV": -0.02}}, "agreement_between_methods": {"the_level_lies": {"in the gap's lower half": "HSE06, DD-r²SCAN, HISS and r²SCAN"}, "the_lower_barrier_on_the_curves_is": {"the hole's": "HSE06, DD-r²SCAN and HISS"}, "the_electron's_capture_is": {"inverted": "HSE06, DD-r²SCAN, HISS and r²SCAN"}, "the_hole's_capture_is": {"inverted": "HSE06, DD-r²SCAN, HISS and r²SCAN"}, "range_of_λ_among_the_hybrids_as_percent_of_its_mean": 34}, "atoms_in_HSE06": {"orbital_that_takes_the_carrier": "By Löwdin's projections at x = 0.5 and one k-point, which can make like atoms differ, it has 31% on C6 (mostly p), 9% on C4 (mostly p) and 6% on C5 (mostly p), and 14% on the half of the atoms that is furthest from the defect.", "bonds_and_near_distances_that_change_most_Å_from_0_to_-1": ["C6–Be1 1.701 → 1.600", "C9–C12 1.550 → 1.526", "C10–C13 1.550 → 1.526", "C7–C6 1.520 → 1.544", "C7–C11 1.557 → 1.536", "C5–C8 1.520 → 1.502"], "columns": "atom | place at x = 0, in Å from the defect's middle | move to x = 1, in Å | moments at x = 0 and 1, in μB", "nearest_atoms": ["Be1 | -0.61 0.58 0.58 | 0.01 0.05 0.05 | 0.07 0.00", "B1 | 0.61 -0.58 -0.58 | -0.02 0.02 0.02 | 0.00 0.00", "C1 | 1.36 0.52 -1.34 | 0.00 0.00 0.00 | 0.00 0.00", "C2 | 1.36 -1.34 0.52 | 0.00 0.00 0.00 | 0.00 0.00", "C3 | -0.48 -1.34 -1.34 | 0.00 0.00 0.00 | 0.01 0.00", "C4 | -1.36 -0.54 1.43 | -0.01 0.00 -0.03 | 0.06 0.00", "C5 | -1.36 1.43 -0.54 | -0.01 -0.03 0.00 | 0.07 0.00", "C6 | 0.58 1.43 1.43 | -0.01 -0.04 -0.03 | 0.27 0.00", "C7 | -0.42 2.24 2.24 | 0.02 0.01 0.01 | 0.03 0.00", "C8 | -2.22 0.47 -1.35 | -0.01 0.00 0.00 | 0.02 0.00", "C9 | 1.37 0.46 2.25 | 0.01 0.02 0.01 | 0.03 0.00", "C10 | 1.37 2.25 0.46 | 0.01 0.01 0.02 | 0.03 0.00", "C11 | 0.47 3.14 3.14 | -0.01 0.00 0.00 | 0.03 0.00", "C12 | 2.26 1.35 3.15 | 0.00 -0.01 0.00 | 0.03 0.00", "C13 | 2.26 3.15 1.35 | 0.00 0.00 -0.01 | 0.03 0.00"]}, "curves_in_HSE06": {"columns": "x | Q in u½Å | the cell's energy in eV above its own minimum, of B_C–Be_C(0) | of B_C–Be_C(-1). Brackets mark a point that the curve leaves out, as one charge's electrons are changing their state there or before it, and a dash one that wasn't obtained.", "points": ["-4.00 | -1.61 | 2.579 | 4.685", "-2.86 | -1.16 | 1.382 | 3.019", "-1.83 | -0.74 | 0.586 | 1.734", "-0.86 | -0.35 | 0.135 | 0.802", "0.00 | 0.00 | 0.000 | 0.246", "0.25 | 0.10 | 0.012 | 0.141", "0.50 | 0.20 | 0.048 | 0.064", "0.75 | 0.30 | 0.108 | 0.016", "1.00 | 0.40 | 0.192 | 0.000", "1.74 | 0.70 | (0.272) | 0.151", "2.46 | 0.99 | – | 0.618", "3.16 | 1.28 | – | 1.417", "3.88 | 1.57 | – | 2.617"]}, "host_crystal": {"primitive_cell_Å": ["0.0000 1.7799 -1.7799", "-1.7799 -1.7799 0.0000", "0.0000 1.7799 1.7799"], "supercell_matrix": [[-3, 0, 3], [-3, 0, -3], [-3, -6, -3]], "nearest_image_Å": 10.7, "means_over_directions_in_r²SCAN": {"optical_permittivity": 5.78, "static_permittivity": 5.78}, "masses_of_one_band_and_valley_in_HSE06": {"electron": {"density_of_states": 0.48, "harmonic_mean": 0.37}, "hole": {"density_of_states": 0.61, "harmonic_mean": 0.33}}}, "notes_on_the_results": {"notes_with_values_in_HSE06_unless_they_name_another_method": ["In r²SCAN the range of the hole's barrier includes an extension from a point at which two orbitals seem to mix, which tends to be too high.", "In r²SCAN the curves leave out one or more points at or between the minima, from where the energy or slope breaks from their trend, so barriers beyond that are less sure."]}, "run_times": ["HSE06 relaxation and search for lower electronic states in our DFT code, 3 runs (216 atoms): 22 to 28 s each on one H100.", "HSE06 in our DFT code: both charges' relaxations, the points of both curves, and the searches for lower electronic states (216 atoms): 204 s on one H100.", "HSE06 relaxation of the perfect supercell, and band edges in the primitive cell, in our DFT code (216 atoms): 9 s on one H200.", "HSE06 electron–phonon couplings with the band edges in our DFT code (216 atoms): 116 s on one H100.", "DD-r²SCAN in our DFT code: both charges' relaxations, the points of both curves, and the searches for lower electronic states (216 atoms): 209 s on one H100.", "DD-r²SCAN relaxation of the perfect supercell, and band edges in the primitive cell, in our DFT code (216 atoms): 15 s on one H200.", "HISS in our DFT code: both charges' relaxations, the points of both curves, and the searches for lower electronic states (216 atoms): 197 s on one H100.", "HISS relaxation of the perfect supercell, and band edges in the primitive cell, in our DFT code (216 atoms): 27 s on one H200.", "r²SCAN in our DFT code: both charges' relaxations, the points of both curves, and the searches for lower electronic states (216 atoms): 787 s on 32 vCPUs (Intel Xeon 6975P-C).", "r²SCAN relaxation of the perfect supercell, and band edges in the primitive cell, in our DFT code (216 atoms): 27 s on 32 vCPUs (Intel Xeon)."]}